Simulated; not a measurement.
{"material": "amorphous SiO₂/largely crystalline HfO₂ with an oxide layer of Ge, at 10.9×10¹⁴ cations/cm²", "family": "thinner and thicker dipole layers between amorphous silica and largely crystalline hafnia", "design": {"dopant": "Ge", "codopant": null, "share": 50, "cations": 12}, "added_cations_1e14_per_cm2": {"Ge": 10.88}, "method": "Learned potentials made this structure. NEP89 quenched the two films, and PET-MAD relaxed them, and then, with every mass set to 25 u, melted the middle of the stack at 5000 K, held it at 3200 K for 4.5 ps, cooled it to 1400 K in 9 ps and then to 100 K, and relaxed it. r²SCAN at 500 eV (PAW, Γ point, dipole correction) then relaxed it for up to 12 steps, towards 0.12 eV/Å. Atoms tagged 0 stayed where the potentials put them, and those tagged 2 moved as one body. The undoped stacks' and crystalline oxides' values were calculated beforehand in the DFT code, with the same PAW files. A threshold shift is the vacuum step of a blank, which is the same stack with a layer of HfO₂, less this stack's. The blank's layer has as many cations as this one. What HSE06 adds to the blank is taken from a blank with eight. No cell was tested for whether bonds still join the silica to the hafnia.", "check_against_measurements": "At this dose the method failed its check. With La, Al and Y, mean shifts from the blank were 0.37 V off, where predicting no shift gives 0.29, though the three came out in the measured order. From the stack with no layer, which wasn't the check's zero, they were 0.20 V off. The measured values were interpolated or scaled from other doses, and the other elements and quantities are unchecked at this one. No measured shift was compared for Ge.", "limits": "There is no silicon channel, gate metal or fixed charge, and the layer was put at the interface by hand. The potentials have no explicit long-range electrostatics. PET-MAD's energies favour large dipoles more than r²SCAN's do, so it probably exaggerates differences between layers. The slab's free faces can set its gap. The melt's height is fixed by an assumed volume for each oxide, which the added thickness mostly repeats.", "note": "This is one small glass. Its step scatters from glass to glass by 0.6 to 1.2 V, depending on the layer, so only the mean of many is a prediction. A state's shares are as the DFT code divides it among the atoms, and another division would give other shares.", "zero_of_the_shifts": "The blank only adds HfO₂ to HfO₂, which should shift nothing, yet its vacuum step lies 0.41 ± 0.05 V from that of the stack with no layer, for an unknown cause. So the zero of these shifts is unsure by about that much, and those from the blank were mostly more negative than the measured ones. This layer's mean shift is negative from the blank and positive from the stack with no layer, so the calculation doesn't show which way it moves a threshold.", "threshold_shift_of_all_cells_V": {"mean": -0.323, "standard_error": 0.074, "cells": 127, "mean_from_the_stack_with_no_layer": 0.088}, "r2SCAN": {"vacuum_step_hafnia_less_silica_eV": -2.108, "slab_gap_eV": 2.984, "highest_filled_state_shares": {"O": 0.58, "Si": 0.0, "Hf": 0.01, "Ge": 0.41}, "lowest_empty_state_shares": {"O": 0.44, "Si": 0.0, "Hf": 0.47, "Ge": 0.09}, "threshold_shift_V": -0.142, "largest_force_left_eV_per_angstrom": 1.178, "dopants": {"Ge": {"effective_coordination_number": 4.14, "oxygen_bond_angstrom": 1.793, "share_of_its_oxygens_on_Si": 0.27, "share_of_its_oxygens_on_Hf": 0.49}}, "Si_O_Si_bridges": 42, "oxygens_on_one_Si": 12, "O_O_bonds": 1}, "structure_from_the_learned_potentials": {"cell_angstrom": [10.5, 10.5, 30.0], "elements": "O O O O O Si Si Si Si O Si Si O O O O O O O O Si Si O O Si Si O O O O Si O O Si Si O O Si O O Si Si Si Si O Si O O O O O O Si Si O O O Si O O O O O Si O O O O O Si O O Hf O Hf Hf Hf Hf O O O O O O O O O O O Hf O O O O O O O O O O O O O O Hf Hf Hf O O O O O Hf Hf Hf O O O O O Hf Hf Hf Hf Hf Hf O Hf O Hf Hf O O O O O Hf Hf O O Hf O O O O Ge O O O O Ge O Ge O O O Ge Ge O O Ge O O O Ge O O Ge Ge Ge O O O O Ge O O O Ge O", "tags": "011010011110010011100101011000111100001111111011100001110000000000111001221111211121211221222121121212211212212121211212122122221122111121222112111111111111111111111111111111111111", "positions_angstrom": [[1.5, 6.109, 8.457], [0.018, 2.04, 11.311], [5.696, 5.548, 14.433], [9.453, 1.032, 5.13], [1.808, 6.537, 11.769], [4.208, 8.184, 6.135], [9.647, 2.476, 5.925], [9.218, 5.324, 13.6], [7.573, 6.704, 11.341], [3.853, 7.862, 12.381], [8.368, 4.59, 9.155], [3.072, 6.487, 8.323], [7.533, 4.379, 7.826], [9.85, 8.83, 15.111], [8.498, 3.562, 5.511], [2.8, 2.696, 7.449], [2.165, 1.636, 9.712], [1.679, 3.976, 10.998], [3.956, 5.268, 12.267], [9.347, 2.106, 7.488], [7.524, 4.675, 6.24], [0.909, 5.242, 11.641], [7.769, 8.031, 7.568], [4.062, 10.1, 10.881], [6.704, 9.218, 7.598], [10.469, 6.326, 8.563], [0.142, 4.863, 13.009], [3.265, 4.152, 5.364], [8.193, 6.123, 5.855], [9.105, 8.671, 5.328], [1.579, 2.352, 11.032], [1.987, 1.657, 14.979], [9.033, 0.746, 9.689], [8.99, 1.97, 10.795], [9.963, 10.041, 5.641], [0.976, 9.902, 5.122], [5.645, 8.907, 6.413], [2.952, 1.328, 8.313], [6.514, 0.38, 10.625], [2.399, 1.811, 12.333], [5.463, 5.228, 12.851], [3.399, 6.602, 11.483], [2.175, 0.831, 13.588], [7.315, 2.932, 13.26], [10.127, 5.708, 10.726], [2.338, 2.895, 5.892], [8.071, 1.957, 12.184], [3.632, 6.653, 9.877], [7.702, 5.782, 10.026], [3.351, 7.867, 7.488], [0.69, 3.065, 5.76], [9.98, 10.101, 7.263], [4.397, 5.188, 6.003], [5.202, 10.382, 9.743], [5.784, 9.109, 8.942], [6.138, 3.782, 12.544], [5.934, 4.643, 5.8], [2.359, 10.478, 5.737], [3.961, 5.355, 7.571], [3.424, 9.337, 5.315], [2.252, 0.192, 7.369], [2.692, 1.472, 5.142], [4.458, 0.77, 8.577], [8.807, 7.499, 6.461], [10.143, 7.243, 7.325], [4.354, 6.725, 5.388], [10.142, 7.004, 10.049], [9.786, 4.895, 8.438], [8.46, 3.292, 10.079], [9.003, 0.622, 8.045], [7.481, 0.161, 7.615], [8.553, 6.404, 12.634], [3.959, 4.96, 24.45], [5.109, 3.209, 24.874], [0.305, 10.424, 19.518], [5.7, 3.093, 19.568], [0.26, 6.494, 19.413], [2.99, 1.509, 20.73], [10.359, 3.219, 24.878], [1.159, 8.437, 19.248], [1.527, 6.688, 21.204], [1.71, 3.222, 21.042], [2.667, 3.216, 24.825], [9.84, 4.601, 20.103], [5.43, 4.96, 23.06], [7.161, 3.198, 21.111], [9.433, 6.051, 15.156], [5.429, 8.462, 23.058], [10.356, 10.218, 24.873], [0.653, 3.299, 19.002], [7.914, 10.216, 24.824], [7.956, 8.466, 22.866], [5.43, 1.463, 23.055], [1.503, 10.23, 21.195], [2.665, 10.213, 24.821], [10.149, 10.295, 17.498], [4.699, 6.042, 16.994], [2.709, 1.468, 22.866], [1.062, 4.376, 15.262], [2.707, 8.467, 22.861], [6.755, 8.42, 19.338], [5.106, 10.212, 24.871], [5.104, 6.71, 24.873], [4.351, 4.624, 18.967], [5.61, 6.674, 18.836], [1.295, 10.218, 23.348], [5.492, 10.183, 19.463], [7.958, 4.964, 22.869], [10.355, 6.715, 24.874], [9.789, 1.758, 19.868], [7.913, 6.719, 24.824], [0.94, 10.321, 13.326], [6.548, 3.212, 23.349], [3.916, 9.593, 16.322], [1.298, 3.219, 23.35], [1.767, 5.103, 19.275], [6.808, 6.833, 21.276], [7.959, 1.468, 22.867], [4.029, 6.912, 20.217], [7.916, 3.216, 24.825], [3.068, 4.93, 20.736], [3.957, 8.461, 24.447], [9.208, 8.465, 24.452], [8.087, 5.179, 20.804], [6.544, 6.712, 23.349], [9.211, 4.965, 24.453], [2.663, 6.717, 24.817], [3.962, 1.462, 24.449], [9.082, 9.809, 20.506], [8.142, 1.22, 20.81], [6.546, 10.214, 23.348], [0.179, 8.467, 23.062], [6.751, 10.067, 21.241], [6.837, 1.309, 19.346], [9.548, 1.109, 14.899], [5.731, 3.217, 17.312], [9.211, 1.468, 24.453], [2.68, 8.404, 20.749], [0.181, 1.471, 23.062], [2.708, 4.962, 22.864], [1.293, 6.716, 23.345], [1.677, 1.394, 19.182], [10.391, 2.58, 17.248], [0.179, 4.966, 23.06], [1.357, 7.14, 16.271], [0.425, 5.669, 16.203], [5.085, 0.682, 16.359], [7.615, 8.26, 10.925], [4.595, 8.124, 15.287], [6.985, 6.781, 17.013], [6.304, 1.891, 16.191], [3.865, 3.809, 15.429], [9.822, 10.184, 13.93], [7.777, 1.345, 16.963], [9.581, 7.766, 17.375], [1.947, 9.666, 16.444], [5.794, 6.891, 15.545], [7.266, 9.734, 11.775], [4.29, 3.242, 21.057], [4.413, 1.479, 19.257], [2.242, 3.191, 15.727], [8.365, 4.004, 13.897], [6.652, 2.13, 14.508], [9.096, 7.076, 20.44], [4.206, 4.292, 17.138], [6.778, 5.064, 19.299], [8.813, 9.944, 12.571], [4.36, 9.489, 12.501], [7.835, 8.406, 20.858], [9.488, 1.256, 16.641], [3.998, 9.982, 20.76], [6.124, 6.4, 11.959], [7.263, 7.848, 14.839], [3.493, 10.359, 13.794], [0.479, 8.737, 16.555], [6.021, 9.629, 13.006], [2.511, 3.422, 17.481], [4.54, 8.951, 18.115], [8.413, 7.444, 16.064], [10.356, 5.22, 17.769]]}, "structure_after_r2SCAN": {"cell_angstrom": [10.5, 10.5, 30.0], "elements": "O O O O O Si Si Si Si O Si Si O O O O O O O O Si Si O O Si Si O O O O Si O O Si Si O O Si O O Si Si Si Si O Si O O O O O O Si Si O O O Si O O O O O Si O O O O O Si O O Hf O Hf Hf Hf Hf O O O O O O O O O O O Hf O O O O O O O O O O O O O O Hf Hf Hf O O O O O Hf Hf Hf O O O O O Hf Hf Hf Hf Hf Hf O Hf O Hf Hf O O O O O Hf Hf O O Hf O O O O Ge O O O O Ge O Ge O O O Ge Ge O O Ge O O O Ge O O Ge Ge Ge O O O O Ge O O O Ge O", "tags": "011010011110010011100101011000111100001111111011100001110000000000111001221111211121211221222121121212211212212121211212122122221122111121222112111111111111111111111111111111111111", "positions_angstrom": [[1.5, 6.109, 8.457], [0.068, 1.931, 11.331], [5.475, 5.146, 14.255], [9.453, 1.032, 5.13], [1.782, 6.419, 11.795], [4.208, 8.184, 6.135], [9.647, 2.476, 5.925], [9.128, 5.173, 13.493], [7.525, 6.582, 11.29], [3.912, 7.683, 12.369], [8.426, 4.532, 9.126], [3.072, 6.487, 8.323], [7.533, 4.379, 7.826], [10.231, 8.575, 14.69], [8.498, 3.562, 5.511], [2.8, 2.696, 7.449], [2.183, 1.58, 9.714], [1.653, 3.903, 10.9], [3.897, 5.053, 12.038], [9.347, 2.106, 7.488], [7.524, 4.675, 6.24], [0.864, 5.14, 11.581], [7.769, 8.031, 7.568], [4.076, 9.962, 10.846], [6.704, 9.218, 7.598], [10.469, 6.304, 8.547], [0.004, 4.622, 12.829], [3.265, 4.152, 5.364], [8.193, 6.123, 5.855], [9.105, 8.671, 5.328], [1.618, 2.287, 11.048], [2.0, 1.2, 14.944], [9.074, 0.687, 9.667], [9.059, 1.897, 10.776], [9.963, 10.041, 5.641], [0.976, 9.902, 5.122], [5.645, 8.907, 6.413], [2.952, 1.328, 8.313], [6.527, 0.311, 10.572], [2.495, 1.812, 12.335], [5.38, 4.918, 12.655], [3.361, 6.482, 11.447], [2.283, 0.663, 13.453], [7.22, 2.726, 13.11], [10.153, 5.657, 10.598], [2.338, 2.895, 5.892], [8.079, 1.782, 12.088], [3.609, 6.664, 9.858], [7.71, 5.707, 9.953], [3.351, 7.867, 7.488], [0.69, 3.065, 5.76], [9.98, 10.101, 7.263], [4.397, 5.188, 6.003], [5.194, 10.34, 9.721], [5.758, 9.073, 8.905], [6.015, 3.463, 12.304], [5.934, 4.643, 5.8], [2.359, 10.478, 5.737], [3.961, 5.355, 7.571], [3.424, 9.337, 5.315], [2.252, 0.192, 7.369], [2.692, 1.472, 5.142], [4.458, 0.77, 8.577], [8.807, 7.499, 6.461], [10.143, 7.243, 7.325], [4.354, 6.725, 5.388], [10.127, 7.007, 10.015], [9.803, 4.871, 8.344], [8.577, 3.246, 10.059], [9.003, 0.622, 8.045], [7.481, 0.161, 7.615], [8.564, 6.297, 12.502], [4.216, 4.724, 24.159], [5.366, 2.973, 24.584], [0.504, 10.118, 19.114], [5.852, 2.868, 19.297], [0.443, 6.338, 18.987], [3.16, 1.225, 20.416], [10.616, 2.982, 24.588], [1.478, 8.254, 19.1], [1.769, 6.469, 20.971], [1.894, 2.985, 20.735], [2.924, 2.98, 24.535], [10.015, 4.399, 19.812], [5.686, 4.724, 22.77], [7.35, 2.965, 20.834], [9.41, 5.769, 14.994], [5.685, 8.226, 22.768], [10.612, 9.981, 24.583], [0.832, 3.106, 18.766], [8.171, 9.98, 24.533], [8.212, 8.229, 22.576], [5.687, 1.227, 22.765], [1.74, 10.04, 20.956], [2.921, 9.977, 24.53], [10.078, 10.151, 17.326], [4.618, 5.716, 16.691], [2.965, 1.232, 22.575], [1.073, 3.941, 14.949], [2.963, 8.231, 22.571], [6.901, 8.162, 19.073], [5.363, 9.976, 24.58], [5.361, 6.474, 24.583], [4.523, 4.428, 18.721], [5.67, 6.357, 18.518], [1.551, 9.982, 23.057], [5.689, 9.945, 19.102], [8.214, 4.728, 22.578], [10.612, 6.478, 24.584], [9.988, 1.56, 19.563], [8.169, 6.482, 24.534], [1.102, 10.2, 12.95], [6.805, 2.976, 23.058], [4.024, 9.368, 16.152], [1.554, 2.982, 23.06], [1.942, 4.948, 19.016], [7.043, 6.601, 21.022], [8.216, 1.232, 22.577], [4.233, 6.647, 20.042], [8.173, 2.98, 24.535], [3.246, 4.75, 20.443], [4.214, 8.225, 24.156], [9.464, 8.229, 24.161], [8.277, 4.962, 20.485], [6.8, 6.476, 23.059], [9.467, 4.728, 24.162], [2.92, 6.481, 24.526], [4.219, 1.226, 24.159], [9.291, 9.58, 20.212], [8.357, 0.997, 20.474], [6.802, 9.977, 23.058], [0.435, 8.231, 22.771], [6.973, 9.834, 20.943], [7.034, 1.082, 19.034], [9.574, 0.835, 14.632], [5.742, 2.966, 17.069], [9.468, 1.231, 24.162], [2.928, 8.184, 20.478], [0.437, 1.235, 22.772], [2.965, 4.726, 22.573], [1.55, 6.48, 23.055], [1.87, 1.078, 18.889], [10.887, 2.226, 16.846], [0.435, 4.73, 22.769], [1.54, 6.599, 15.513], [0.415, 5.294, 15.817], [5.565, 0.211, 16.427], [7.461, 8.13, 10.853], [4.487, 7.868, 15.119], [6.757, 6.731, 16.8], [6.454, 1.665, 16.038], [3.728, 3.278, 15.298], [10.034, 9.962, 13.658], [8.104, 1.834, 16.722], [10.38, 7.384, 17.343], [2.071, 9.285, 16.377], [5.655, 6.55, 15.289], [7.332, 9.652, 11.687], [4.476, 3.012, 20.791], [4.582, 1.248, 18.975], [2.047, 2.752, 15.752], [8.172, 3.892, 13.701], [6.567, 1.859, 14.317], [9.264, 6.858, 20.071], [4.192, 3.982, 16.869], [6.964, 4.826, 18.995], [8.95, 9.754, 12.335], [4.456, 9.301, 12.427], [8.036, 8.184, 20.526], [9.679, 1.048, 16.361], [4.253, 9.766, 20.475], [6.105, 6.13, 11.879], [7.039, 7.414, 14.483], [3.609, 10.209, 13.693], [0.808, 8.124, 16.046], [6.102, 9.538, 12.928], [2.593, 3.18, 17.429], [4.605, 8.649, 17.924], [8.073, 7.828, 15.941], [10.57, 4.836, 17.464]]}, "run_times": ["melt and quench of 2 cells with the learned potential PET-MAD, 64 runs (180 atoms): 3,212 to 9,440 s each on 4 vCPUs (AMD EPYC, Intel Xeon).", "r²SCAN relaxation, 128 runs (180 atoms): 86 to 940 s each on 16 vCPUs (AMD EPYC, Intel Xeon).", "HSE06 single point, 4 runs (180 atoms): 495 to 1,134 s each on 16 vCPUs (AMD EPYC)."]}